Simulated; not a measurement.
{"property": "segregation of a dopant, solute or vacancy to a planar fault", "host": "Hf", "host_structure": "hcp", "fault": "I2 stacking fault on (0 0 0 1)", "guest": "Os on a site of Hf", "series": ["Guests on sites of Hf at the I2 stacking fault on (0 0 0 1) in hcp Hf"], "definition": "A segregation energy is that of the cell with the guest at a site, less that with it at the reference, 11.4 Å from the fault's middle. A negative one means that the fault binds the guest.", "method": "r²SCAN, with plane waves and PAW, in a fixed periodic cell of 120 sites, in which the faults lie 25 Å apart and the guest 11.1 Å from its images. The learned potential PET-MAD, which knows no charge, relaxed 12 starts, with the guest or its neighbours pushed off each site. r²SCAN relaxed every atom, from each ideal site and from a form off it, keeping each start's symmetry. The plane waves faded out smoothly about a cutoff of 540 eV, with Gaussian smearing of 0.2 eV, and energies are taken to zero width. It was relaxed on 3×3×1 k-points, and its energy is on 6×6×2. The DFT code's search for lower electronic states ran on each final structure, on the coarser mesh, and included magnetic ones. PBEsol and RPBE repeated the main sites as single points on r²SCAN's structures, at 330 and 330 eV. The structures were scaled by 0.989 for PBEsol and 1.012 for RPBE, which brings the pure host to that functional's own volume. There is no spin–orbit coupling, and no vibration or temperature. Neighbours are listed out to 3.81 Å, or to 1.22 times the nearest one's distance if that is more. As the guest left the centre of a far site, it was also pushed that way at each site where it had stayed at the centre, and the opposite way to its move at every site, and relaxed again.", "known_errors": "No segregation energy has been checked directly. The changes that they imply in an intrinsic fault's energy missed their check against four measured alloys of Cu and Ag, with 5 to 10% of solute: all fell, as measured, but the median error was 75% (8 mJ/m²), and the three of Cu fell too far. Wider or longer cells, or denser k-meshes, moved the energies of ten substitutional solutes in nonmagnetic elemental metals by 0.005 eV (5%) on average, and at most by 0.02. Larger cells weren't tried in compounds. A search with three times the starts and no symmetry changed one of 13 cases drawn at random, none of them an interstitial, by over 0.01 eV. That was Ni in TiN, by 0.06, which can leave its site in several directions. A metal's expansion is an estimate, corrected by the finer mesh's stress and a guessed stiffness, and can differ by 0.05 Å from its relaxed structure's.", "doubts": ["Some of these results are doubtful; see the notes after them."], "segregation_energy_on_the_site_nearest_the_fault's_middle_eV": {"r2SCAN": 0.017, "PBEsol": 0.037, "RPBE": 0.004}, "agreement": "A method is within 0.01 of zero, so the sign is unsure. They span 0.033, or 171% of their mean size.", "lowest_site_near_the_fault": {"height_ang": -3.83, "segregation_energy_eV": {"r2SCAN": -0.201, "PBEsol": -0.192, "RPBE": -0.167}}, "sites": [{"height_ang": -1.28, "segregation_energy_eV": {"r2SCAN": 0.017, "PBEsol": 0.037, "RPBE": 0.004}, "r2SCAN": {"without_the_guest": {"stacking": "cubic", "neighbours_ang": "3 Hf at 3.144, 3 Hf at 3.160, 6 Hf at 3.199"}, "neighbours_ang": "1 Hf at 2.623, 2 Hf at 2.764, 2 Hf at 2.831, 1 Hf at 3.318, 1 Hf at 3.328, 2 Hf at 3.413, 1 Hf at 3.646, 1 Hf at 3.651, 1 Hf at 3.741", "move_off_the_site_ang": 0.65, "segregation_on_the_coarser_mesh_eV": 0.074}}, {"height_ang": -3.83, "segregation_energy_eV": {"r2SCAN": -0.201, "PBEsol": -0.192, "RPBE": -0.167}, "r2SCAN": {"without_the_guest": {"stacking": "hexagonal", "neighbours_ang": "3 Hf at 3.137, 3 Hf at 3.144, 6 Hf at 3.199"}, "neighbours_ang": "2 Hf at 2.667, 2 Hf at 2.878, 2 Hf at 2.965, 2 Hf at 3.255, 1 Hf at 3.411, 1 Hf at 3.514, 2 Hf at 3.781", "move_off_the_site_ang": 0.68, "segregation_on_the_coarser_mesh_eV": -0.175}}, {"height_ang": -8.88, "segregation_energy_eV": {"r2SCAN": 0.001}, "r2SCAN": {"without_the_guest": {"stacking": "hexagonal", "neighbours_ang": "3 Hf at 3.123, 3 Hf at 3.130, 6 Hf at 3.199"}, "neighbours_ang": "2 Hf at 2.662, 2 Hf at 2.890, 2 Hf at 2.921, 1 Hf at 3.252, 1 Hf at 3.258, 1 Hf at 3.465, 1 Hf at 3.501, 2 Hf at 3.765", "move_off_the_site_ang": 0.7, "segregation_on_the_coarser_mesh_eV": 0.006}}, {"height_ang": -11.41, "role": "the reference", "stands_at_eV": 0.0, "r2SCAN": {"without_the_guest": {"stacking": "hexagonal", "neighbours_ang": "3 Hf at 3.125, 3 Hf at 3.130, 6 Hf at 3.199"}, "neighbours_ang": "2 Hf at 2.659, 2 Hf at 2.902, 2 Hf at 2.912, 2 Hf at 3.253, 1 Hf at 3.483, 1 Hf at 3.489, 2 Hf at 3.765", "move_off_the_site_ang": 0.7}}], "change_in_the_fault's_energy_for_each_percent_of_those_sites_mJ_per_m2": {"about": "It's an estimate for dilute guests spread at random, with no segregation. One part sums the energies on the 4 atomic planes of Hf nearest the fault, and is uncertain by about 0.4, from the reference alone. The other is from the fault's own stress, as each per cent changes the lattice by −0.12%, taken as alike along all axes.", "r2SCAN": -7.9, "its_parts": {"from_the_sites": -6.7, "from_the_lattice": -1.2}}, "relaxation_volume_at_the_reference_from_the_cell's_pressure_r2SCAN_ang3": -8.1, "clean_fault_r2SCAN": {"energy_mJ_per_m2": 346, "expansion_along_the_normal_ang": 0.1, "volume_for_each_site_ang3": 22.45}, "perfect_crystal_r2SCAN": {"space_group": "P6_3/mmc (194)", "unstrained_cell_to_which_the_indices_refer": {"a_ang": 3.198, "b_ang": 3.198, "c_ang": 5.047, "alpha": 90.0, "beta": 90.0, "gamma": 120.0}, "bulk_modulus_at_fixed_shape_and_sites_GPa": 110}, "structures_r2SCAN": {"about": "The atoms are those nearest the guest, in Å from it, with z along the fault's normal.", "cell_ang": [[9.596, -5.54, 0.0], [0.0, 11.08, 0.0], [-1.599, -0.923, 25.337]], "at_a_height_of_-1.28_ang": ["Os 0.000 0.000 0.000", "Hf -0.003 -1.469 2.173", "Hf 1.568 -2.231 -0.452", "Hf -1.576 -2.227 -0.453", "Hf -1.548 1.304 1.977", "Hf 1.544 1.309 1.980", "Hf 3.240 0.490 -0.518", "Hf -3.250 0.490 -0.520", "Hf 1.584 -0.413 -2.993", "Hf -1.591 -0.413 -2.993", "Hf 1.601 3.238 -0.496", "Hf -1.611 3.238 -0.496", "Hf -0.004 2.265 -2.977", "Hf 3.206 -1.414 2.085", "Hf -3.214 -1.415 2.087", "Hf -0.003 -3.236 -3.013", "Hf -0.003 4.150 2.111", "Hf 1.620 -0.468 4.625", "Hf -1.630 -0.469 4.624", "Hf 1.606 -4.188 2.087", "Hf -1.612 -4.188 2.086", "Hf 3.226 2.326 -3.048", "Hf -3.232 2.326 -3.048", "Hf -0.005 2.250 4.596", "Hf -0.005 -5.098 -0.458", "Hf 4.786 -2.278 -0.479", "Hf -4.774 1.341 2.063", "Hf 3.175 -3.209 -3.000", "Hf -3.181 -3.208 -2.999", "Hf -0.004 0.470 -5.476"], "at_the_reference": ["Os 0.000 0.000 0.000", "Hf -2.641 -0.307 0.003", "Hf -1.057 2.440 0.002", "Hf -0.934 -1.262 -2.440", "Hf 0.626 1.439 -2.441", "Hf -0.937 -1.264 2.451", "Hf 0.624 1.442 2.451", "Hf 2.222 2.373 0.001", "Hf -0.946 -3.114 0.001", "Hf 2.151 -1.244 -2.440", "Hf 2.152 -1.242 2.449", "Hf 3.753 -0.299 0.000", "Hf 2.133 -3.104 0.000", "Hf -2.603 1.503 -2.500", "Hf -2.604 1.503 2.511", "Hf 3.825 1.512 -2.532", "Hf 0.603 -4.069 -2.533", "Hf 3.824 1.511 2.541", "Hf 0.602 -4.068 2.542", "Hf -4.232 2.441 0.001", "Hf 0.622 -0.361 4.977", "Hf 0.623 -0.361 -4.978", "Hf -4.185 -1.269 -2.512", "Hf -0.994 4.259 -2.512", "Hf -0.994 4.260 2.523", "Hf -4.187 -1.270 2.523", "Hf 0.605 5.178 0.001", "Hf -4.184 -3.116 0.001", "Hf 2.195 4.247 -2.512", "Hf -2.581 -4.025 2.523"]}, "notes_on_the_results": {"doubts": ["The guest lies 0.7 Å off its site at the reference, and not every direction was tried at each site. "]}, "run_times": ["r²SCAN relaxation of the perfect crystal, in the DFT code (2 atoms): 20 s on 8 vCPUs (AMD EPYC).", "r²SCAN relaxation of a fault, with single points of it and of the perfect crystal, in the DFT code (10 atoms): 717 s on 16 vCPUs (Intel Xeon).", "a search of a guest's sites and forms on the learned potential PET-MAD (120 atoms): 37 s on 16 vCPUs (Intel Xeon).", "r²SCAN runs of the wide cell without a guest, in the DFT code, 2 runs (120 atoms): 526 to 1,050 s each on 16 vCPUs (Intel Xeon, Intel Xeon 6975P-C).", "r²SCAN relaxation and single point of a guest at one site, in the DFT code, 12 runs (120 atoms): 101 to 196 s each on one H100.", "PBEsol search for the perfect crystal's volume, in the DFT code (2 atoms): 12 s on 8 vCPUs (Intel Xeon).", "PBEsol single points on r²SCAN's structures, in the DFT code, 3 runs (120 atoms): 1,458 to 2,629 s each on 16 vCPUs (AMD EPYC 9755).", "RPBE search for the perfect crystal's volume, in the DFT code (2 atoms): 15 s on 8 vCPUs (Intel Xeon).", "RPBE single points on r²SCAN's structures, in the DFT code, 3 runs (120 atoms): 1,442 to 2,086 s each on 16 vCPUs (AMD EPYC 9755, Intel Xeon 6975P-C)."]}